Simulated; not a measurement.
{"formula": "SrBiSbO6", "space_group": "P-31c", "property": "elastic stiffness", "method": {"name": "r²SCAN, from the stresses under strains of about 1% with the atoms relaxed, at 0 K", "program": "dft", "known_error": "In our tests of r²SCAN on semiconductors and insulators without moments, the bulk modulus was typically 6% from the measured one (167 crystals), and the shear modulus 4%, mostly too high (57)."}, "notes": ["The constants are the independent ones, in Voigt's notation, with x along a and y in the plane of a and b.", "The first three moduli are a polycrystal's, as Hill's means of Reuss's and Voigt's bounds, and they give the sound speeds and the Debye temperature. The hydrostatic bulk modulus is a single crystal's, in the limit of zero pressure. The minimum conductivity is Cahill's estimate of what vibrations alone would carry in the same solid fully disordered, at high temperature, and isn't the crystal's.", "An elastically stable crystal can still have unstable vibrations.", "The values leave out spin–orbit coupling.", "The remaining notes are on the crystal's structure and ground state.", "The gap in r²SCAN is typically 20 to 30% too narrow, by our tests."], "values": {"bulk_modulus_GPa": 91.5, "shear_modulus_GPa": 43.4, "young_modulus_GPa": 112, "poisson_ratio": 0.3, "elastically_stable": true, "elastic_constants_GPa": {"C11": 207, "C12": 103, "C13": 50.7, "C33": 93.5, "C44": 39.3, "C15": 13.4}, "density_g_per_cm3": 6.21, "hydrostatic_bulk_modulus_GPa": 81.1, "bulk_modulus_bounds_GPa": [81.1, 102], "shear_modulus_bounds_GPa": [40.5, 46.3], "universal_anisotropy_index": 0.98, "bulk_over_shear_modulus": 2.11, "young_moduli_along_x_y_z_GPa": [138, 138, 76.9], "linear_compressibilities_along_x_y_z_per_TPa": [1.79, 1.79, 8.75], "longitudinal_sound_speed_km_per_s": 4.9, "transverse_sound_speed_km_per_s": 2.64, "mean_sound_speed_km_per_s": 2.95, "debye_temperature_K": 354, "minimum_lattice_thermal_conductivity_W_per_m_K": 0.92}, "structure": {"cell": {"a": 5.435, "c": 10.744}, "sites": [["Sr", "2b", 0, 0, 0], ["Bi", "2c", "1/3", "2/3", 0.25], ["Sb", "2d", "2/3", "1/3", 0.25], ["O", "12i", 0.0151, 0.3814, 0.6445]], "relaxed_in": "r²SCAN", "starting_structure": "a calculated one from the Alexandria database"}, "ground_state": {"method": "r²SCAN", "program": "dft", "energy_above_hull_meV_per_atom": 14, "magnetic_order": "none"}, "run_times": {"this_property": ["r²SCAN relaxation in a fixed cell for the elastic constants, 5 runs (18 atoms, 75 k-points): from 8 s (1 step) to 21 s (6 steps) on 16 vCPUs (AMD EPYC), summing to 76 s."]}}